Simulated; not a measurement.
{"material": "Ni₂In₃ on AlGaN₂(10-10)", "family": "contacts to nitride semiconductors", "design": {"semiconductor": "AlGaN2", "face": "(10-10)", "contact": "Ni2In3"}, "name": "Ni₂In₃ on AlGaN₂(10-10)", "semiconductor": "AlGaN2", "semiconductor_face": "(10-10)", "contact": "Ni2In3", "contact_structure": "relaxed from COD 1538148", "contact_space_group": "P-3m1", "spin": "none, so any magnetic order is left out", "terminating_element": null, "segregated_element": null, "method": "Periodic cells of alternating semiconductor and contact, each with two interfaces and its own orientation of the contact, which takes the strain. The learned potential PET-MAD chose each cell's endings and arrangement. Our DFT code then relaxed all but the semiconductor's middle in r²SCAN (PAW, 480 eV). A barrier joins r²SCAN's Fermi level to the bulk's HSE06 band edges through the electrostatic potential in that middle, with spin–orbit coupling in the valence edge. It is the named face's, and the interface energy is the mean of that face's and the opposite one's. The interface energy is against the bulk semiconductor and the strained contact, whose strain energy is the learned potential's, at the chemical potentials given, which are in the middle of any range that is left free, and against the pure element for any added atoms. That with no reservoir has each cell at the potentials that favour it least, of those that the two crystals allow with the difference between the two mixed elements held as given. A relaxation has settled once its forces are under 0.12 eV/Å and the next step promises under 0.03 eV, or once they are under 0.35 eV/Å and two steps have gained under 0.03 eV.", "check_against_measurements": {"summary": "This method failed its comparison with measurements on such contacts. Against published electron barriers of 13 contacts on GaN and AlN, it was 1.16 eV off (root mean square), though studies of n-type and p-type layers differ by more than that among themselves. Within one study, the difference between two contacts was 1.00 eV off, which is worse than the 0.42 eV of predicting none. AlGaN₂, BN, most compounds and interface energies are unchecked. That comparison came before the search was made to favour stoichiometric faces, and a rerun of most of its cases was still worse than predicting none. The calculated gaps of GaN and AlN are 3.15 and 5.61 eV, against a measured 3.43 (Liu et al., MRS Proceedings) and 6.02 (Physical Review B 82, 075208, 2010). So these values are this method's, and aren't known to be a real contact's.", "properties": {}}, "notes": ["this face is nonpolar, but the ordered crystal's two sides differ, so the barrier is one side's, and is rough, as the potential's slope in the semiconductor's middle is followed in a straight line to the face", "every interface is clean and at 0 K; the search lets the outer 3 to 4 Å of each crystal mix, which for a reactive metal can take up most or all of the contact, as that may be only 11 Å thick", "the search is short and can miss the lowest arrangement, and the barriers have no image lowering or band bending", "the k-mesh is shifted to leave out the zone's centre, so states at a band's very edge aren't sampled; a negative barrier means that the Fermi level lies in the band, and its size is rough", "VASP supplied the band edges' small steps from the k-mesh to the true extrema, and the spin–orbit shift", "the two mixed elements' chemical potentials differ as the energies of formation of AlN and GaN do, or as nearly as the contact allows", "in choosing the cells, any more or less N than a stoichiometric face has was priced at whichever end of the semiconductor's range of chemical potentials favours it least", "AlGaN₂ is an ordered crystal, which stands for the alloy with equal parts"], "electron_barrier_eV": 2.16, "hole_barrier_eV": 2.03, "hse06_band_gap_eV": 4.18, "interface_energy_J_per_m2": 1.95, "interface_energy_with_no_reservoir_J_per_m2": 2.05, "values_are": "means over the cells", "cells_without_a_result": 0, "barrier_standard_error_eV": 0.19, "barrier_standard_error_is": "from the 0.27 eV by which such a contact's cells usually scatter", "chemical_potentials_against_the_elements_eV": {"Al": -2.6, "Ga": -0.65, "N": -0.65, "Ni": -0.28, "In": -0.19}, "cells": [{"contact_face": "(10-10)", "contact_strains_percent": [-3.5, -4.4], "area_angstrom2": 64.1, "formula": "Al36Ga36In37N72Ni21", "electron_barrier_eV": 2.15, "hole_barrier_eV": 2.04, "interface_energy_J_per_m2": 1.91, "rough_electron_barrier_at_the_opposite_face_eV": 1.65, "k_mesh": [6, 2, 1], "largest_force_eV_per_angstrom": 0.068, "relaxation_settled": true, "thickest_mixed_layer_angstrom": 0.0, "contact_atoms": 58, "contact_atoms_over_3.6_angstrom_from_the_semiconductors": 43, "structure_from_the_learned_potential": {"lattice_angstrom": [[0.0, 5.098, 0.0], [-12.582, 0.0, 0.0], [5.158, 1.5, 41.214]], "species": ["In", "In", "Ni", "Ni", "Ni", "In", "In", "In", "In", "Ni", "In", "In", "In", "N", "N", "Al", "Al", "N", "N", "Al", "Al", "N", "N", "Ga", "Ga", "Ga", "N", "N", "Ga", "N", "N", "Al", "Al", "N", "Al", "Al", "N", "N", "N", "N", "N", "Ga", "Ga", "Ga", "Ga", "Al", "N", "Al", "N", "Al", "N", "Al", "N", "Ga", "N", "Ga", "N", "Ga", "N", "Ga", "N", "Al", "N", "Al", "N", "Al", "N", "Al", "N", "Ga", "N", "Ga", "N", "Ga", "N", "Ga", "N", "Al", "N", "Al", "N", "Al", "N", "Al", "N", "Ga", "N", "Ga", "N", "Ga", "N", "Ga", "N", "Al", "N", "Al", "N", "Al", "N", "Al", "N", "Ga", "N", "Ga", "N", "Ga", "N", "Ga", "N", "Al", "N", "Al", "N", "Al", "N", "Al", "N", "Ga", "N", "Ga", "N", "Ga", "N", "Ga", "N", "Al", "Al", "Al", "Al", "N", "N", "N", "N", "N", "N", "Ga", "N", "N", "Ga", "Ga", "Ga", "Al", "Al", "N", "Al", "Al", "N", "N", "N", "Ga", "N", "N", "N", "N", "Ga", "Ga", "Ga", "In", "In", "In", "In", "Ni", "Ni", "In", "In", "In", "In", "In", "In", "Ni", "Ni", "Ni", "Ni", "Ni", "Ni", "In", "In", "In", "In", "In", "In", "In", "In", "In", "Ni", "Ni", "Ni", "Ni", "Ni", "Ni", "In", "In", "In", "In", "In", "In", "In", "In", "In", "Ni", "Ni", "Ni"], "cartesian_positions_angstrom": [[-5.719, 4.169, -15.862], [-10.024, 4.172, -15.86], [-1.575, 1.645, -15.804], [-9.941, 1.604, -15.783], [-5.798, 1.602, -15.782], [-1.575, 4.214, -15.735], [-3.806, 0.924, -14.321], [-11.931, 0.933, -14.319], [-7.868, 0.283, -14.168], [-1.576, 0.395, -13.457], [-6.264, 2.623, -13.447], [-9.464, 2.625, -13.448], [-1.58, 2.93, -13.084], [-9.465, 3.204, -11.37], [-6.264, 3.203, -11.37], [-0.104, 5.082, -11.342], [-3.04, 5.083, -11.342], [-0.081, 3.218, -11.322], [-3.066, 3.219, -11.32], [-9.441, 5.049, -11.241], [-6.286, 5.048, -11.24], [-11.038, 0.58, -10.516], [-4.69, 0.581, -10.517], [-11.086, 2.543, -10.514], [-4.643, 2.543, -10.512], [-7.864, 2.543, -10.48], [-7.864, 0.585, -10.448], [-1.573, 0.614, -10.321], [-1.572, 2.553, -10.291], [-11.014, 3.202, -8.676], [-4.714, 3.202, -8.675], [-11.026, 5.095, -8.634], [-4.7, 5.095, -8.633], [-7.864, 3.205, -8.672], [-7.863, 5.093, -8.591], [-1.572, 5.1, -8.54], [-1.573, 3.222, -8.52], [-6.283, 0.577, -7.745], [-9.444, 0.577, -7.745], [-3.165, 0.585, -7.702], [-12.562, 0.585, -7.702], [-9.446, 2.547, -7.741], [-6.282, 2.547, -7.741], [-12.559, 2.547, -7.689], [-3.168, 2.546, -7.689], [-6.286, 0.008, -5.9], [-6.292, 3.208, -5.927], [-3.15, 0.007, -5.882], [-3.154, 3.215, -5.892], [-12.575, 0.007, -5.882], [-12.574, 3.214, -5.892], [-9.44, 0.008, -5.9], [-9.436, 3.208, -5.927], [-7.864, 2.55, -4.994], [-7.864, 0.584, -4.994], [-4.718, 2.55, -4.994], [-4.718, 0.584, -4.994], [-1.573, 2.55, -4.994], [-1.573, 0.584, -4.994], [-11.009, 2.55, -4.994], [-11.009, 0.584, -4.994], [-4.718, 0.012, -3.178], [-4.718, 3.217, -3.178], [-1.573, 0.012, -3.178], [-1.573, 3.217, -3.178], [-11.009, 0.012, -3.178], [-11.009, 3.217, -3.178], [-7.864, 0.012, -3.178], [-7.864, 3.217, -3.178], [-6.291, 2.55, -2.27], [-6.291, 0.584, -2.27], [-3.145, 2.55, -2.27], [-3.145, 0.584, -2.27], [-12.582, 2.55, -2.27], [-12.582, 0.584, -2.27], [-9.436, 2.55, -2.27], [-9.436, 0.584, -2.27], [-3.145, 0.012, -0.454], [-3.145, 3.217, -0.454], [-12.582, 0.012, -0.454], [-12.582, 3.217, -0.454], [-9.436, 0.012, -0.454], [-9.436, 3.217, -0.454], [-6.291, 0.012, -0.454], [-6.291, 3.217, -0.454], [-4.718, 2.55, 0.454], [-4.718, 0.584, 0.454], [-1.573, 2.55, 0.454], [-1.573, 0.584, 0.454], [-11.009, 2.55, 0.454], [-11.009, 0.584, 0.454], [-7.864, 2.55, 0.454], [-7.864, 0.584, 0.454], [-1.573, 0.012, 2.27], [-1.573, 3.217, 2.27], [-11.009, 0.012, 2.27], [-11.009, 3.217, 2.27], [-7.864, 0.012, 2.27], [-7.864, 3.217, 2.27], [-4.718, 0.012, 2.27], [-4.718, 3.217, 2.27], [-3.145, 2.55, 3.178], [-3.145, 0.584, 3.178], [-12.582, 2.55, 3.178], [-12.582, 0.584, 3.178], [-9.436, 2.55, 3.178], [-9.436, 0.584, 3.178], [-6.291, 2.55, 3.178], [-6.291, 0.584, 3.178], [-12.582, 0.012, 4.994], [-12.582, 3.217, 4.994], [-9.436, 0.012, 4.994], [-9.436, 3.217, 4.994], [-6.291, 0.012, 4.994], [-6.291, 3.217, 4.994], [-3.145, 0.012, 4.994], [-3.145, 3.217, 4.994], [-1.572, 2.552, 5.893], [-1.569, 0.589, 5.9], [-11.008, 2.555, 5.912], [-11.009, 0.587, 5.913], [-7.863, 2.553, 5.897], [-7.868, 0.589, 5.903], [-4.719, 2.547, 5.886], [-4.719, 0.588, 5.886], [-4.72, 5.104, 7.683], [-1.569, 5.115, 7.702], [-7.866, 5.117, 7.707], [-11.007, 5.116, 7.72], [-4.72, 3.214, 7.704], [-1.568, 3.221, 7.726], [-7.864, 3.222, 7.733], [-11.008, 3.216, 7.768], [-3.15, 0.584, 8.577], [-6.288, 0.585, 8.584], [-3.151, 2.54, 8.594], [-12.577, 0.59, 8.631], [-9.442, 0.591, 8.636], [-6.281, 2.542, 8.61], [-0.024, 2.552, 8.637], [-9.411, 2.553, 8.639], [-3.151, 5.099, 10.369], [-6.287, 5.104, 10.379], [-3.166, 3.215, 10.414], [-0.018, 5.131, 10.441], [-9.417, 5.134, 10.45], [-6.256, 3.216, 10.44], [-9.399, 3.244, 10.538], [-0.039, 3.241, 10.541], [-11.008, 2.517, 11.17], [-1.597, 0.633, 11.212], [-7.843, 0.641, 11.222], [-4.718, 0.557, 11.248], [-11.013, 0.641, 11.312], [-4.699, 2.456, 11.332], [-1.669, 2.563, 11.458], [-7.774, 2.578, 11.468], [-4.737, 4.596, 13.232], [-1.655, 0.08, 13.326], [-7.752, 0.194, 13.37], [-11.046, 0.204, 13.535], [-2.685, 2.887, 13.729], [-6.915, 2.914, 13.772], [-9.132, 2.365, 14.808], [-0.505, 2.3, 14.839], [-4.8, 1.95, 14.882], [-2.778, 4.229, 16.107], [-6.845, 4.219, 16.139], [-11.102, 4.215, 16.267], [-11.092, 1.684, 16.316], [-6.934, 1.709, 16.318], [-2.692, 1.717, 16.338], [-9.008, 3.092, 17.464], [-4.805, 3.109, 17.507], [-0.611, 3.096, 17.456], [-8.955, 0.563, 17.605], [-4.809, 0.577, 17.667], [-0.667, 0.564, 17.604], [-6.91, 2.428, 18.876], [-2.705, 2.43, 18.877], [-11.102, 2.358, 18.884], [-9.017, 4.202, 20.134], [-4.804, 4.205, 20.159], [-0.606, 4.206, 20.124], [-8.999, 1.663, 20.244], [-4.803, 1.67, 20.248], [-0.62, 1.667, 20.252], [-6.908, 3.121, 21.458], [-2.705, 3.126, 21.45], [-11.1, 3.117, 21.455], [-6.901, 0.585, 21.548], [-2.704, 0.588, 21.572], [-11.114, 0.581, 21.565], [-4.799, 2.42, 22.814], [-0.621, 2.431, 22.817], [-9.003, 2.37, 22.814], [-6.963, 4.194, 24.064], [-2.714, 4.191, 24.083], [-11.039, 4.191, 24.076], [-6.896, 1.68, 24.188], [-2.71, 1.681, 24.271], [-11.106, 1.676, 24.191]]}, "structure_relaxed_in_r2scan": {"lattice_angstrom": [[0.0, 5.098, 0.0], [-12.582, 0.0, 0.0], [5.133, 1.327, 41.236]], "species": ["In", "In", "Ni", "Ni", "Ni", "In", "In", "In", "In", "Ni", "In", "In", "In", "N", "N", "Al", "Al", "N", "N", "Al", "Al", "N", "N", "Ga", "Ga", "Ga", "N", "N", "Ga", "N", "N", "Al", "Al", "N", "Al", "Al", "N", "N", "N", "N", "N", "Ga", "Ga", "Ga", "Ga", "Al", "N", "Al", "N", "Al", "N", "Al", "N", "Ga", "N", "Ga", "N", "Ga", "N", "Ga", "N", "Al", "N", "Al", "N", "Al", "N", "Al", "N", "Ga", "N", "Ga", "N", "Ga", "N", "Ga", "N", "Al", "N", "Al", "N", "Al", "N", "Al", "N", "Ga", "N", "Ga", "N", "Ga", "N", "Ga", "N", "Al", "N", "Al", "N", "Al", "N", "Al", "N", "Ga", "N", "Ga", "N", "Ga", "N", "Ga", "N", "Al", "N", "Al", "N", "Al", "N", "Al", "N", "Ga", "N", "Ga", "N", "Ga", "N", "Ga", "N", "Al", "Al", "Al", "Al", "N", "N", "N", "N", "N", "N", "Ga", "N", "N", "Ga", "Ga", "Ga", "Al", "Al", "N", "Al", "Al", "N", "N", "N", "Ga", "N", "N", "N", "N", "Ga", "Ga", "Ga", "In", "In", "In", "In", "Ni", "Ni", "In", "In", "In", "In", "In", "In", "Ni", "Ni", "Ni", "Ni", "Ni", "Ni", "In", "In", "In", "In", "In", "In", "In", "In", "In", "Ni", "Ni", "Ni", "Ni", "Ni", "Ni", "In", "In", "In", "In", "In", "In", "In", "In", "In", "Ni", "Ni", "Ni"], "cartesian_positions_angstrom": [[-5.731, 4.3, -15.881], [-10.0, 4.3, -15.873], [-1.571, 1.798, -15.758], [-9.998, 1.74, -15.802], [-5.736, 1.74, -15.802], [-1.571, 4.354, -15.804], [-3.79, 1.017, -14.319], [-11.943, 1.017, -14.315], [-7.858, 0.304, -14.058], [-1.577, 0.447, -13.448], [-6.291, 2.684, -13.468], [-9.442, 2.67, -13.465], [-1.576, 3.014, -13.122], [-9.463, 3.202, -11.346], [-6.265, 3.202, -11.346], [-0.107, 5.083, -11.374], [-3.039, 5.083, -11.375], [-0.082, 3.221, -11.316], [-3.064, 3.221, -11.315], [-9.428, 5.051, -11.261], [-6.3, 5.051, -11.259], [-11.032, 0.574, -10.513], [-4.696, 0.575, -10.514], [-11.088, 2.54, -10.519], [-4.64, 2.54, -10.52], [-7.864, 2.541, -10.471], [-7.864, 0.581, -10.418], [-1.573, 0.61, -10.323], [-1.573, 2.548, -10.309], [-11.016, 3.196, -8.662], [-4.711, 3.197, -8.662], [-11.028, 5.092, -8.65], [-4.699, 5.092, -8.651], [-7.864, 3.201, -8.647], [-7.864, 5.092, -8.592], [-1.573, 5.098, -8.559], [-1.573, 3.218, -8.517], [-6.28, 0.575, -7.734], [-9.448, 0.575, -7.734], [-3.165, 0.583, -7.7], [-12.563, 0.583, -7.7], [-9.448, 2.543, -7.742], [-6.279, 2.543, -7.742], [-12.562, 2.543, -7.695], [-3.165, 2.543, -7.695], [-6.285, 0.007, -5.905], [-6.291, 3.207, -5.918], [-3.151, 0.006, -5.891], [-3.153, 3.212, -5.886], [-12.576, 0.006, -5.891], [-12.574, 3.212, -5.886], [-9.442, 0.007, -5.905], [-9.436, 3.207, -5.918], [-7.864, 2.55, -4.994], [-7.864, 0.584, -4.994], [-4.718, 2.55, -4.994], [-4.718, 0.584, -4.994], [-1.573, 2.55, -4.994], [-1.573, 0.584, -4.994], [-11.009, 2.55, -4.994], [-11.009, 0.584, -4.994], [-4.718, 0.012, -3.178], [-4.718, 3.217, -3.178], [-1.573, 0.012, -3.178], [-1.573, 3.217, -3.178], [-11.009, 0.012, -3.178], [-11.009, 3.217, -3.178], [-7.864, 0.012, -3.178], [-7.864, 3.217, -3.178], [-6.291, 2.55, -2.27], [-6.291, 0.584, -2.27], [-3.145, 2.55, -2.27], [-3.145, 0.584, -2.27], [-12.582, 2.55, -2.27], [-12.582, 0.584, -2.27], [-9.436, 2.55, -2.27], [-9.436, 0.584, -2.27], [-3.145, 0.012, -0.454], [-3.145, 3.217, -0.454], [-12.582, 0.012, -0.454], [-12.582, 3.217, -0.454], [-9.436, 0.012, -0.454], [-9.436, 3.217, -0.454], [-6.291, 0.012, -0.454], [-6.291, 3.217, -0.454], [-4.718, 2.55, 0.454], [-4.718, 0.584, 0.454], [-1.573, 2.55, 0.454], [-1.573, 0.584, 0.454], [-11.009, 2.55, 0.454], [-11.009, 0.584, 0.454], [-7.864, 2.55, 0.454], [-7.864, 0.584, 0.454], [-1.573, 0.012, 2.27], [-1.573, 3.217, 2.27], [-11.009, 0.012, 2.27], [-11.009, 3.217, 2.27], [-7.864, 0.012, 2.27], [-7.864, 3.217, 2.27], [-4.718, 0.012, 2.27], [-4.718, 3.217, 2.27], [-3.145, 2.55, 3.178], [-3.145, 0.584, 3.178], [-12.582, 2.55, 3.178], [-12.582, 0.584, 3.178], [-9.436, 2.55, 3.178], [-9.436, 0.584, 3.178], [-6.291, 2.55, 3.178], [-6.291, 0.584, 3.178], [-12.582, 0.012, 4.994], [-12.582, 3.217, 4.994], [-9.436, 0.012, 4.994], [-9.436, 3.217, 4.994], [-6.291, 0.012, 4.994], [-6.291, 3.217, 4.994], [-3.145, 0.012, 4.994], [-3.145, 3.217, 4.994], [-1.569, 2.554, 5.905], [-1.57, 0.594, 5.887], [-11.008, 2.56, 5.924], [-11.008, 0.594, 5.897], [-7.865, 2.556, 5.91], [-7.866, 0.594, 5.89], [-4.719, 2.55, 5.896], [-4.718, 0.592, 5.876], [-4.716, 5.115, 7.686], [-1.563, 5.126, 7.704], [-7.864, 5.13, 7.708], [-11.004, 5.134, 7.718], [-4.716, 3.223, 7.698], [-1.556, 3.231, 7.719], [-7.866, 3.234, 7.727], [-11.005, 3.235, 7.754], [-3.146, 0.601, 8.563], [-6.283, 0.604, 8.57], [-3.141, 2.555, 8.603], [-12.575, 0.618, 8.604], [-9.434, 0.622, 8.608], [-6.284, 2.56, 8.622], [-0.006, 2.578, 8.669], [-9.42, 2.582, 8.671], [-3.145, 5.122, 10.374], [-6.28, 5.132, 10.384], [-3.154, 3.236, 10.402], [-0.002, 5.177, 10.428], [-9.418, 5.186, 10.436], [-6.252, 3.242, 10.433], [-9.401, 3.29, 10.516], [-0.024, 3.28, 10.52], [-10.999, 2.613, 11.345], [-1.59, 0.672, 11.194], [-7.833, 0.691, 11.204], [-4.709, 0.584, 11.243], [-11.004, 0.707, 11.278], [-4.688, 2.488, 11.335], [-1.643, 2.602, 11.462], [-7.789, 2.629, 11.473], [-4.742, 4.558, 13.227], [-1.608, 0.041, 13.297], [-7.77, 0.172, 13.344], [-11.01, -0.186, 13.365], [-2.666, 2.88, 13.726], [-6.979, 2.904, 13.796], [-9.22, 2.273, 14.784], [-0.502, 2.218, 14.854], [-4.818, 1.909, 14.85], [-2.778, 4.197, 16.095], [-6.9, 4.192, 16.144], [-11.136, 4.208, 16.326], [-11.119, 1.666, 16.376], [-6.955, 1.68, 16.294], [-2.731, 1.684, 16.344], [-9.031, 3.06, 17.437], [-4.839, 3.051, 17.442], [-0.636, 3.062, 17.459], [-8.971, 0.538, 17.622], [-4.835, 0.52, 17.648], [-0.707, 0.535, 17.63], [-6.928, 2.391, 18.869], [-2.739, 2.392, 18.874], [-11.124, 2.324, 18.913], [-9.034, 4.174, 20.144], [-4.825, 4.178, 20.158], [-0.633, 4.179, 20.14], [-9.011, 1.635, 20.264], [-4.832, 1.636, 20.255], [-0.649, 1.638, 20.288], [-6.92, 3.087, 21.452], [-2.733, 3.088, 21.429], [-11.129, 3.085, 21.463], [-6.922, 0.555, 21.568], [-2.73, 0.551, 21.603], [-11.126, 0.552, 21.583], [-4.812, 2.382, 22.83], [-0.657, 2.393, 22.838], [-9.02, 2.356, 22.835], [-6.977, 4.17, 24.063], [-2.737, 4.144, 24.103], [-11.063, 4.167, 24.074], [-6.914, 1.662, 24.242], [-2.737, 1.648, 24.372], [-11.127, 1.66, 24.234]]}}, {"contact_face": "(10-10)", "contact_strains_percent": [-3.5, -4.4], "area_angstrom2": 64.1, "formula": "Al36Ga36In34N72Ni21", "electron_barrier_eV": 2.16, "hole_barrier_eV": 2.02, "interface_energy_J_per_m2": 2.0, "rough_electron_barrier_at_the_opposite_face_eV": 1.76, "k_mesh": [6, 2, 1], "largest_force_eV_per_angstrom": 0.094, "relaxation_settled": true, "thickest_mixed_layer_angstrom": 0.0, "contact_atoms": 55, "contact_atoms_over_3.6_angstrom_from_the_semiconductors": 39, "structure_from_the_learned_potential": {"lattice_angstrom": [[0.0, 5.098, 0.0], [-12.582, 0.0, 0.0], [-0.561, -0.23, 40.219]], "species": ["Ni", "In", "Ni", "Ni", "In", "In", "In", "In", "In", "Ni", "Ni", "In", "In", "In", "In", "N", "Al", "Al", "N", "N", "N", "Al", "Al", "N", "N", "Ga", "Ga", "N", "N", "Ga", "Ga", "N", "N", "Al", "Al", "Al", "Al", "N", "N", "N", "N", "N", "N", "Ga", "Ga", "Ga", "Ga", "Al", "N", "Al", "N", "Al", "N", "Al", "N", "Ga", "N", "Ga", "N", "Ga", "N", "Ga", "N", "Al", "N", "Al", "N", "Al", "N", "Al", "N", "Ga", "N", "Ga", "N", "Ga", "N", "Ga", "N", "Al", "N", "Al", "N", "Al", "N", "Al", "N", "Ga", "N", "Ga", "N", "Ga", "N", "Ga", "N", "Al", "N", "Al", "N", "Al", "N", "Al", "N", "Ga", "N", "Ga", "N", "Ga", "N", "Ga", "N", "Al", "N", "Al", "N", "Al", "N", "Al", "N", "Ga", "N", "Ga", "N", "Ga", "N", "Ga", "N", "Al", "Al", "Al", "Al", "N", "N", "N", "N", "N", "N", "Ga", "Ga", "N", "N", "Ga", "Ga", "Al", "Al", "Al", "Al", "N", "N", "N", "N", "N", "N", "N", "N", "Ga", "Ga", "Ga", "Ga", "Ni", "In", "In", "In", "In", "In", "In", "Ni", "Ni", "Ni", "Ni", "Ni", "Ni", "In", "In", "In", "In", "In", "In", "In", "In", "In", "Ni", "Ni", "Ni", "Ni", "Ni", "Ni", "In", "In", "In", "In", "In", "In", "In", "In", "In", "Ni", "Ni", "Ni"], "cartesian_positions_angstrom": [[-2.112, 4.226, -16.283], [-6.261, 1.657, -16.321], [-10.412, 4.222, -16.267], [-6.264, 4.22, -16.275], [-10.528, 1.634, -16.154], [-2.005, 1.637, -16.144], [-12.559, 4.477, -14.865], [-4.313, 4.966, -14.787], [-8.211, 4.986, -14.777], [-10.444, 0.374, -13.753], [-2.093, 0.362, -13.738], [-6.284, 2.756, -13.616], [-9.617, 2.776, -13.442], [-2.955, 2.753, -13.43], [-12.57, 1.985, -13.261], [-6.289, 3.234, -11.429], [-9.527, 5.098, -11.366], [-3.054, 5.094, -11.363], [-12.582, 3.141, -11.332], [-9.461, 3.231, -11.301], [-3.12, 3.228, -11.297], [-0.007, 4.988, -11.268], [-6.291, 5.04, -11.148], [-4.688, 0.601, -10.51], [-7.894, 0.602, -10.511], [-7.874, 2.562, -10.501], [-4.707, 2.56, -10.498], [-11.039, 0.573, -10.394], [-1.548, 0.572, -10.386], [-11.015, 2.529, -10.404], [-1.565, 2.527, -10.4], [-7.857, 3.211, -8.674], [-4.725, 3.211, -8.672], [-4.699, 5.101, -8.62], [-7.882, 5.102, -8.622], [-11.016, 5.088, -8.575], [-1.566, 5.086, -8.57], [-11.013, 3.201, -8.603], [-1.569, 3.201, -8.6], [-6.291, 0.583, -7.759], [-9.43, 0.583, -7.722], [-3.153, 0.582, -7.72], [-12.581, 0.575, -7.692], [-6.291, 2.554, -7.736], [-9.427, 2.549, -7.718], [-3.155, 2.548, -7.717], [0.001, 2.535, -7.689], [-6.29, 0.01, -5.905], [-6.291, 3.21, -5.924], [-3.146, 0.008, -5.888], [-3.151, 3.212, -5.911], [-12.581, 0.003, -5.877], [-12.582, 3.211, -5.893], [-9.434, 0.008, -5.89], [-9.432, 3.212, -5.912], [-7.864, 2.55, -4.994], [-7.864, 0.584, -4.994], [-4.718, 2.55, -4.994], [-4.718, 0.584, -4.994], [-1.573, 2.55, -4.994], [-1.573, 0.584, -4.994], [-11.009, 2.55, -4.994], [-11.009, 0.584, -4.994], [-4.718, 0.012, -3.178], [-4.718, 3.217, -3.178], [-1.573, 0.012, -3.178], [-1.573, 3.217, -3.178], [-11.009, 0.012, -3.178], [-11.009, 3.217, -3.178], [-7.864, 0.012, -3.178], [-7.864, 3.217, -3.178], [-6.291, 2.55, -2.27], [-6.291, 0.584, -2.27], [-3.145, 2.55, -2.27], [-3.145, 0.584, -2.27], [-12.582, 2.55, -2.27], [-12.582, 0.584, -2.27], [-9.436, 2.55, -2.27], [-9.436, 0.584, -2.27], [-3.145, 0.012, -0.454], [-3.145, 3.217, -0.454], [-12.582, 0.012, -0.454], [-12.582, 3.217, -0.454], [-9.436, 0.012, -0.454], [-9.436, 3.217, -0.454], [-6.291, 0.012, -0.454], [-6.291, 3.217, -0.454], [-4.718, 2.55, 0.454], [-4.718, 0.584, 0.454], [-1.573, 2.55, 0.454], [-1.573, 0.584, 0.454], [-11.009, 2.55, 0.454], [-11.009, 0.584, 0.454], [-7.864, 2.55, 0.454], [-7.864, 0.584, 0.454], [-1.573, 0.012, 2.27], [-1.573, 3.217, 2.27], [-11.009, 0.012, 2.27], [-11.009, 3.217, 2.27], [-7.864, 0.012, 2.27], [-7.864, 3.217, 2.27], [-4.718, 0.012, 2.27], [-4.718, 3.217, 2.27], [-3.145, 2.55, 3.178], [-3.145, 0.584, 3.178], [-12.582, 2.55, 3.178], [-12.582, 0.584, 3.178], [-9.436, 2.55, 3.178], [-9.436, 0.584, 3.178], [-6.291, 2.55, 3.178], [-6.291, 0.584, 3.178], [-12.582, 0.012, 4.994], [-12.582, 3.217, 4.994], [-9.436, 0.012, 4.994], [-9.436, 3.217, 4.994], [-6.291, 0.012, 4.994], [-6.291, 3.217, 4.994], [-3.145, 0.012, 4.994], [-3.145, 3.217, 4.994], [-1.57, 2.552, 5.897], [-1.568, 0.589, 5.9], [-11.009, 2.553, 5.903], [-11.01, 0.587, 5.916], [-7.866, 2.552, 5.896], [-7.869, 0.588, 5.9], [-4.718, 2.552, 5.894], [-4.718, 0.59, 5.888], [-4.718, 5.112, 7.684], [-1.558, 5.112, 7.703], [-7.877, 5.112, 7.702], [-11.009, 5.114, 7.729], [-1.559, 3.218, 7.728], [-7.876, 3.217, 7.727], [-4.718, 3.218, 7.726], [-11.009, 3.218, 7.736], [-3.14, 0.591, 8.57], [-6.297, 0.591, 8.57], [-3.138, 2.546, 8.607], [-6.296, 2.546, 8.606], [-12.582, 0.587, 8.65], [-9.437, 0.587, 8.65], [-9.441, 2.55, 8.631], [-12.576, 2.55, 8.635], [-3.146, 5.129, 10.364], [-6.29, 5.128, 10.363], [-0.013, 5.117, 10.468], [-9.423, 5.116, 10.467], [-3.119, 3.232, 10.45], [-6.316, 3.232, 10.452], [-9.45, 3.224, 10.487], [-12.566, 3.225, 10.492], [-4.719, 0.674, 11.166], [-1.616, 0.614, 11.285], [-7.823, 0.612, 11.284], [-11.01, 0.614, 11.339], [-7.877, 2.535, 11.356], [-1.559, 2.538, 11.363], [-4.716, 2.594, 11.363], [-11.006, 2.544, 11.402], [-4.721, 4.674, 12.675], [-2.241, 5.045, 13.331], [-7.204, 5.049, 13.332], [-11.017, 5.009, 13.41], [-8.971, 2.801, 14.248], [-0.503, 2.798, 14.264], [-4.728, 2.841, 14.427], [-4.728, 0.318, 14.891], [-9.017, 0.299, 15.036], [-0.436, 0.295, 15.041], [-11.016, 4.041, 15.928], [-6.847, 4.053, 15.908], [-2.609, 4.053, 15.917], [-2.606, 1.504, 16.115], [-6.858, 1.506, 16.102], [-11.02, 1.527, 16.212], [-4.732, 4.681, 17.358], [-8.923, 4.625, 17.434], [-0.53, 4.608, 17.436], [-2.656, 2.883, 18.68], [-6.812, 2.88, 18.662], [-11.008, 2.883, 18.761], [-2.65, 0.326, 18.777], [-6.813, 0.323, 18.786], [-11.011, 0.327, 18.816], [-4.725, 3.965, 19.951], [-8.915, 3.958, 19.995], [-0.54, 3.955, 20.001], [-4.745, 1.401, 20.107], [-8.884, 1.395, 20.119], [-0.558, 1.389, 20.065], [-6.814, 4.625, 21.35], [-11.013, 4.726, 21.377], [-2.646, 4.709, 21.356], [-4.672, 2.872, 22.635], [-8.976, 2.874, 22.642], [-0.538, 2.872, 22.567], [-4.73, 0.302, 22.762], [-8.91, 0.3, 22.763], [-0.542, 0.301, 22.716]]}, "structure_relaxed_in_r2scan": {"lattice_angstrom": [[0.0, 5.098, 0.0], [-12.582, 0.0, 0.0], [-0.57, -0.117, 40.113]], "species": ["Ni", "In", "Ni", "Ni", "In", "In", "In", "In", "In", "Ni", "Ni", "In", "In", "In", "In", "N", "Al", "Al", "N", "N", "N", "Al", "Al", "N", "N", "Ga", "Ga", "N", "N", "Ga", "Ga", "N", "N", "Al", "Al", "Al", "Al", "N", "N", "N", "N", "N", "N", "Ga", "Ga", "Ga", "Ga", "Al", "N", "Al", "N", "Al", "N", "Al", "N", "Ga", "N", "Ga", "N", "Ga", "N", "Ga", "N", "Al", "N", "Al", "N", "Al", "N", "Al", "N", "Ga", "N", "Ga", "N", "Ga", "N", "Ga", "N", "Al", "N", "Al", "N", "Al", "N", "Al", "N", "Ga", "N", "Ga", "N", "Ga", "N", "Ga", "N", "Al", "N", "Al", "N", "Al", "N", "Al", "N", "Ga", "N", "Ga", "N", "Ga", "N", "Ga", "N", "Al", "N", "Al", "N", "Al", "N", "Al", "N", "Ga", "N", "Ga", "N", "Ga", "N", "Ga", "N", "Al", "Al", "Al", "Al", "N", "N", "N", "N", "N", "N", "Ga", "Ga", "N", "N", "Ga", "Ga", "Al", "Al", "Al", "Al", "N", "N", "N", "N", "N", "N", "N", "N", "Ga", "Ga", "Ga", "Ga", "Ni", "In", "In", "In", "In", "In", "In", "Ni", "Ni", "Ni", "Ni", "Ni", "Ni", "In", "In", "In", "In", "In", "In", "In", "In", "In", "Ni", "Ni", "Ni", "Ni", "Ni", "Ni", "In", "In", "In", "In", "In", "In", "In", "In", "In", "Ni", "Ni", "Ni"], "cartesian_positions_angstrom": [[-2.115, 4.102, -16.166], [-6.25, 1.545, -16.377], [-10.384, 4.095, -16.136], [-6.258, 4.09, -16.22], [-10.483, 1.517, -16.151], [-2.021, 1.52, -16.137], [-12.553, 4.391, -14.788], [-4.368, 4.916, -14.714], [-8.121, 4.942, -14.68], [-10.407, 0.363, -13.747], [-2.118, 0.35, -13.722], [-6.28, 2.491, -13.533], [-9.615, 2.759, -13.453], [-2.963, 2.727, -13.433], [-12.57, 1.928, -13.249], [-6.29, 3.3, -11.405], [-9.519, 5.137, -11.379], [-3.063, 5.13, -11.374], [-12.583, 3.159, -11.323], [-9.472, 3.267, -11.301], [-3.11, 3.261, -11.292], [-0.008, 5.007, -11.251], [-6.293, 5.139, -11.288], [-4.694, 0.635, -10.501], [-7.89, 0.638, -10.501], [-7.871, 2.608, -10.511], [-4.713, 2.604, -10.505], [-11.037, 0.587, -10.379], [-1.551, 0.585, -10.369], [-11.014, 2.546, -10.413], [-1.567, 2.542, -10.408], [-7.861, 3.231, -8.66], [-4.722, 3.23, -8.656], [-4.709, 5.125, -8.651], [-7.875, 5.126, -8.652], [-11.011, 5.101, -8.582], [-1.573, 5.099, -8.575], [-11.013, 3.212, -8.59], [-1.569, 3.211, -8.586], [-6.292, 0.599, -7.75], [-9.425, 0.594, -7.714], [-3.16, 0.593, -7.712], [-12.581, 0.582, -7.683], [-6.292, 2.568, -7.744], [-9.423, 2.558, -7.725], [-3.159, 2.557, -7.722], [0.001, 2.541, -7.694], [-6.291, 0.015, -5.917], [-6.291, 3.214, -5.916], [-3.15, 0.011, -5.898], [-3.149, 3.214, -5.901], [-12.581, 0.005, -5.883], [-12.581, 3.213, -5.884], [-9.432, 0.011, -5.899], [-9.432, 3.214, -5.903], [-7.864, 2.55, -4.994], [-7.864, 0.584, -4.994], [-4.718, 2.55, -4.994], [-4.718, 0.584, -4.994], [-1.573, 2.55, -4.994], [-1.573, 0.584, -4.994], [-11.009, 2.55, -4.994], [-11.009, 0.584, -4.994], [-4.718, 0.012, -3.178], [-4.718, 3.217, -3.178], [-1.573, 0.012, -3.178], [-1.573, 3.217, -3.178], [-11.009, 0.012, -3.178], [-11.009, 3.217, -3.178], [-7.864, 0.012, -3.178], [-7.864, 3.217, -3.178], [-6.291, 2.55, -2.27], [-6.291, 0.584, -2.27], [-3.145, 2.55, -2.27], [-3.145, 0.584, -2.27], [-12.582, 2.55, -2.27], [-12.582, 0.584, -2.27], [-9.436, 2.55, -2.27], [-9.436, 0.584, -2.27], [-3.145, 0.012, -0.454], [-3.145, 3.217, -0.454], [-12.582, 0.012, -0.454], [-12.582, 3.217, -0.454], [-9.436, 0.012, -0.454], [-9.436, 3.217, -0.454], [-6.291, 0.012, -0.454], [-6.291, 3.217, -0.454], [-4.718, 2.55, 0.454], [-4.718, 0.584, 0.454], [-1.573, 2.55, 0.454], [-1.573, 0.584, 0.454], [-11.009, 2.55, 0.454], [-11.009, 0.584, 0.454], [-7.864, 2.55, 0.454], [-7.864, 0.584, 0.454], [-1.573, 0.012, 2.27], [-1.573, 3.217, 2.27], [-11.009, 0.012, 2.27], [-11.009, 3.217, 2.27], [-7.864, 0.012, 2.27], [-7.864, 3.217, 2.27], [-4.718, 0.012, 2.27], [-4.718, 3.217, 2.27], [-3.145, 2.55, 3.178], [-3.145, 0.584, 3.178], [-12.582, 2.55, 3.178], [-12.582, 0.584, 3.178], [-9.436, 2.55, 3.178], [-9.436, 0.584, 3.178], [-6.291, 2.55, 3.178], [-6.291, 0.584, 3.178], [-12.582, 0.012, 4.994], [-12.582, 3.217, 4.994], [-9.436, 0.012, 4.994], [-9.436, 3.217, 4.994], [-6.291, 0.012, 4.994], [-6.291, 3.217, 4.994], [-3.145, 0.012, 4.994], [-3.145, 3.217, 4.994], [-1.569, 2.552, 5.908], [-1.568, 0.59, 5.89], [-11.009, 2.554, 5.917], [-11.009, 0.589, 5.907], [-7.867, 2.552, 5.907], [-7.868, 0.59, 5.89], [-4.718, 2.552, 5.902], [-4.718, 0.592, 5.878], [-4.718, 5.116, 7.688], [-1.557, 5.116, 7.708], [-7.88, 5.116, 7.707], [-11.01, 5.118, 7.735], [-1.558, 3.221, 7.722], [-7.879, 3.221, 7.721], [-4.718, 3.221, 7.719], [-11.01, 3.221, 7.736], [-3.141, 0.6, 8.558], [-6.296, 0.6, 8.556], [-3.136, 2.554, 8.62], [-6.301, 2.554, 8.618], [-12.582, 0.598, 8.636], [-9.437, 0.598, 8.635], [-9.443, 2.559, 8.664], [-12.576, 2.559, 8.665], [-3.146, 5.144, 10.367], [-6.292, 5.144, 10.365], [-0.012, 5.132, 10.471], [-9.427, 5.132, 10.47], [-3.12, 3.244, 10.439], [-6.316, 3.244, 10.436], [-9.446, 3.239, 10.489], [-12.573, 3.239, 10.491], [-4.72, 0.681, 11.166], [-1.616, 0.634, 11.271], [-7.822, 0.634, 11.268], [-11.01, 0.637, 11.321], [-7.876, 2.559, 11.405], [-1.56, 2.561, 11.41], [-4.719, 2.602, 11.364], [-11.008, 2.584, 11.491], [-4.719, 4.652, 12.686], [-2.231, 4.977, 13.306], [-7.214, 4.96, 13.3], [-11.013, 4.917, 13.367], [-8.993, 2.759, 14.22], [-0.467, 2.761, 14.228], [-4.717, 2.853, 14.489], [-4.724, 0.319, 14.886], [-9.02, 0.269, 15.0], [-0.424, 0.269, 15.011], [-11.017, 4.036, 15.936], [-6.827, 4.065, 15.922], [-2.619, 4.065, 15.908], [-2.578, 1.504, 16.079], [-6.867, 1.504, 16.057], [-11.016, 1.512, 16.178], [-4.722, 4.69, 17.359], [-8.912, 4.613, 17.402], [-0.538, 4.584, 17.409], [-2.655, 2.858, 18.662], [-6.805, 2.856, 18.635], [-11.001, 2.857, 18.72], [-2.638, 0.299, 18.735], [-6.809, 0.299, 18.736], [-11.014, 0.296, 18.742], [-4.718, 3.942, 19.924], [-8.92, 3.945, 19.949], [-0.534, 3.929, 19.981], [-4.739, 1.38, 20.086], [-8.884, 1.379, 20.078], [-0.547, 1.366, 20.031], [-6.815, 4.605, 21.301], [-11.017, 4.703, 21.34], [-2.631, 4.689, 21.333], [-4.665, 2.886, 22.59], [-8.979, 2.887, 22.59], [-0.533, 2.846, 22.545], [-4.72, 0.3, 22.719], [-8.92, 0.299, 22.722], [-0.533, 0.265, 22.741]]}}], "notes_on_the_results": {"notes": ["the search could add or remove atoms at the chemical potentials given, as if from a reservoir, and the interface energy includes what that gained; had the two crystals been their only source, with pure elements left over or the alloy's proportions shifted, the same cells would give 2.05 J/m², or less if those elements reacted in turn"]}, "run_times": ["structure search with the learned potential PET-MAD, 2 runs (199 to 202 atoms): 616 to 1,391 s each on 16 vCPUs (AMD EPYC, Intel Xeon).", "r²SCAN relaxation in our DFT code, 2 runs (199 to 202 atoms): 523 to 850 s each on 16 vCPUs (AMD EPYC, Intel Xeon).", "r²SCAN single point in our DFT code (202 atoms): 2,373 s on 16 vCPUs (Intel Xeon).", "r²SCAN single point in our DFT code (199 atoms): 172 s on 16 vCPUs (AMD EPYC)."]}